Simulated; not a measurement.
{"formula": "Bi2Te3", "space_group": "C2/m", "property": "lattice thermal conductivity", "of": {"temperature_K": 300}, "method": {"name": "harmonic phonons by finite displacements in r²SCAN+rVV10", "program": "Our DFT code for the forces and phonopy 4.13 for the interpolation, with our own scripts for the force constants and sums", "known_error": "In our tests of r²SCAN, 11 of 136 crystals with a measured structure had an imaginary mode, and in 7 crystals whose lowest mode was at 20i to 73i cm⁻¹, VASP's lay within 9 cm⁻¹ of it."}, "notes": ["Wavevectors q are in the reciprocal axes of the conventional cell.", "The vibrations are calculated without spin–orbit coupling, which can shift them with such heavy atoms.", "The remaining notes are on the crystal's structure and ground state.", "Without spin–orbit coupling, the gap in r²SCAN+rVV10 of a compound of Pb, Bi or Po can be far wider than the real one, as it is in PbTe and Bi₂Te₃.", "With spin–orbit coupling a gap in r²SCAN+rVV10 is usually too narrow, so it needn't be nearer the real one than the gap without."], "caution": "Some of these results are doubtful; see the notes after them.", "values": {"conductivity_W_per_m_K": null}, "structure": {"cell": {"a": 15.743, "b": 4.322, "c": 10.221, "beta": 94.42}, "sites": [["Bi", "4i", 0.0225, 0, 0.2891], ["Bi", "4i", 0.2319, 0, 0.6937], ["Te", "4i", 0.1737, 0, 0.1364], ["Te", "4i", 0.3641, 0, 0.5049], ["Te", "4i", 0.4288, 0, 0.1387]], "relaxed_in": "r²SCAN+rVV10", "starting_structure": "a calculated one from the Materials Cloud three-dimensional crystals database, as copied in the data set Massive Atomic Diversity"}, "ground_state": {"method": "r²SCAN+rVV10", "program": "our DFT code", "energy_above_hull_meV_per_atom": 66, "magnetic_order": "none"}, "notes_on_the_results": {"notes": ["No conductivity was calculated, since the Boltzmann equation needs every phonon to be real.", "There are imaginary modes at 2 of the 6 wavevectors that were calculated. The lowest calculated mode is 15i cm⁻¹ at q = (1, 0, 1/2). It has 59% of its kinetic energy on Bi and 41% on Te, and moves the atoms mostly along b. Bi moves furthest. So the crystal would probably distort at 0 K, unless zero-point motion prevents it. Heat can make such a structure stable, which harmonic phonons can't show.", "The remaining notes are on the crystal's structure and ground state.", "The crystal lies 66 meV per atom above another structure of this formula, a measured one (COD 9012064) in space group R-3m."]}, "run_times": {"this_property": ["Our DFT code, r²SCAN+rVV10 single point, 83 runs: from 16 s (10 atoms, 192 k-points) to 2.4 min (20 atoms, 96 k-points) on 16 vCPUs, summing to 77 min.", "Our DFT code, r²SCAN DFPT permittivity and Born charges with their ground state (10 atoms, 120 k-points, further k-points of its own for the field's response): 3.1 min on 16 vCPUs (AMD EPYC).", "phonopy, phonon spectrum and thermal properties from given force constants (10 atoms): 3 s on 4 vCPUs (AMD EPYC).", "phonopy, phonon density of states from given force constants (10 atoms): 3 s on 4 vCPUs (AMD EPYC).", "Together these used 21 vCPU-hours."]}}